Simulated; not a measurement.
{"material": "AuCu₃ on SiGe(110)", "family": "metallic compounds on silicon and germanium", "design": {"semiconductor": "SiGe", "face": "(110)", "contact": "AuCu3"}, "name": "AuCu₃ on SiGe(110)", "semiconductor": "SiGe", "semiconductor_face": "(110)", "contact": "AuCu3", "contact_structure": "relaxed from COD 9013496", "contact_space_group": "Pm-3m", "spin": "none, so any magnetic order is left out", "terminating_element": null, "segregated_element": null, "method": "Periodic cells of alternating semiconductor and contact, each with two interfaces and its own orientation of the contact, which takes the strain. The learned potential PET-MAD chose each cell's endings and arrangement. Our DFT code then relaxed all but the semiconductor's middle in r²SCAN (PAW, 480 eV). A barrier joins r²SCAN's Fermi level to the bulk's HSE06 band edges through the electrostatic potential in that middle, with spin–orbit coupling in the valence edge. It and the interface energy are means of the cell's two interfaces. The interface energy is against the bulk semiconductor and the strained contact, whose strain energy is the learned potential's, at the chemical potentials given, which are in the middle of any range that is left free, and against the pure element for any added atoms. That with no reservoir has each cell at the potentials that favour it least, of those that the two crystals allow. A relaxation has settled once its forces are under 0.12 eV/Å and the next step promises under 0.03 eV, or once they are under 0.35 eV/Å and two steps have gained under 0.03 eV.", "check_against_measurements": {"summary": "This method failed its comparison with measurements on such contacts. Against published barriers of 12 compound contacts on Si and Ge, half of them sputtered nitrides and most with one reading, it was 0.30 eV off (root mean square). The difference between two contacts was 0.36 eV off, which is worse than the 0.26 eV of predicting none, and had the right sign in only 7 of 18 pairs that differ by 0.2 eV or more. Three of the nitrides, including the worst miss, had an amorphous layer at the interface, which the calculation lacks, but it fails without them too. SiGe and interface energies are unchecked. So these values are this method's, and aren't known to be a real contact's.", "properties": {}}, "notes": ["every interface is clean and at 0 K; the search lets the outer 3 to 4 Å of each crystal mix, which for a reactive metal can take up most or all of the contact, as that may be only 11 Å thick", "the search is short and can miss the lowest arrangement, and the barriers have no image lowering or band bending", "the k-mesh is shifted to leave out the zone's centre, so states at a band's very edge aren't sampled; a negative barrier means that the Fermi level lies in the band, and its size is rough", "VASP supplied the band edges' small steps from the k-mesh to the true extrema, and the spin–orbit shift", "SiGe is an ordered crystal, which stands for the alloy with equal parts"], "electron_barrier_eV": 0.7, "hole_barrier_eV": 0.34, "hse06_band_gap_eV": 1.03, "interface_energy_J_per_m2": 0.83, "interface_energy_with_no_reservoir_J_per_m2": 0.87, "values_are": "means over the cells", "cells_without_a_result": 0, "barrier_standard_error_eV": 0.07, "barrier_standard_error_is": "from the 0.14 eV by which such a contact's cells usually scatter", "chemical_potentials_against_the_elements_eV": {"Si": 0.01, "Ge": 0.01, "Au": -0.1, "Cu": -0.02}, "cells": [{"contact_face": "(100)", "contact_strains_percent": [5.0, -1.0], "area_angstrom2": 87.0, "formula": "Au24Cu60Ge52Si52", "electron_barrier_eV": 0.77, "hole_barrier_eV": 0.26, "interface_energy_J_per_m2": 0.78, "k_mesh": [4, 2, 1], "largest_force_eV_per_angstrom": 0.037, "relaxation_settled": true, "thickest_mixed_layer_angstrom": 0.0, "contact_atoms": 84, "contact_atoms_over_3.6_angstrom_from_the_semiconductors": 60, "structure_from_the_learned_potential": {"lattice_angstrom": [[7.841, 0.0, 0.0], [0.0, 11.089, 0.0], [1.908, 2.915, 38.667]], "species": ["Cu", "Cu", "Cu", "Cu", "Cu", "Cu", "Cu", "Cu", "Cu", "Cu", "Cu", "Cu", "Cu", "Cu", "Cu", "Cu", "Cu", "Cu", "Au", "Au", "Au", "Au", "Au", "Au", "Si", "Si", "Ge", "Ge", "Si", "Si", "Ge", "Ge", "Ge", "Ge", "Si", "Si", "Ge", "Ge", "Si", "Si", "Si", "Si", "Ge", "Ge", "Si", "Si", "Ge", "Ge", "Si", "Si", "Si", "Si", "Ge", "Ge", "Ge", "Ge", "Si", "Si", "Si", "Si", "Ge", "Ge", "Ge", "Ge", "Si", "Si", "Si", "Si", "Ge", "Ge", "Ge", "Ge", "Si", "Si", "Si", "Si", "Ge", "Ge", "Ge", "Ge", "Si", "Si", "Si", "Si", "Ge", "Ge", "Ge", "Ge", "Si", "Si", "Si", "Si", "Ge", "Ge", "Ge", "Ge", "Si", "Si", "Si", "Si", "Ge", "Ge", "Ge", "Ge", "Ge", "Ge", "Si", "Si", "Ge", "Ge", "Si", "Si", "Si", "Si", "Ge", "Ge", "Si", "Si", "Ge", "Ge", "Ge", "Ge", "Ge", "Ge", "Si", "Si", "Si", "Si", "Au", "Au", "Au", "Au", "Au", "Au", "Cu", "Cu", "Cu", "Cu", "Cu", "Cu", "Cu", "Cu", "Cu", "Cu", "Cu", "Cu", "Cu", "Cu", "Cu", "Cu", "Cu", "Cu", "Cu", "Au", "Cu", "Au", "Cu", "Au", "Cu", "Au", "Cu", "Au", "Cu", "Au", "Cu", "Cu", "Cu", "Cu", "Cu", "Cu", "Cu", "Cu", "Cu", "Cu", "Cu", "Cu", "Cu", "Au", "Cu", "Au", "Cu", "Au", "Cu", "Au", "Cu", "Au", "Cu", "Au"], "cartesian_positions_angstrom": [[2.792, 3.046, -15.707], [6.712, 3.046, -15.707], [6.654, 10.381, -15.663], [2.733, 10.381, -15.663], [0.79, 1.18, -15.664], [4.71, 1.18, -15.664], [4.772, 4.867, -15.639], [0.851, 4.867, -15.639], [2.804, 6.648, -15.637], [6.725, 6.648, -15.637], [0.813, 8.432, -15.608], [4.734, 8.432, -15.608], [4.754, 3.071, -13.982], [0.834, 3.071, -13.982], [6.682, 8.48, -13.931], [2.837, 4.774, -13.943], [2.762, 8.48, -13.931], [6.758, 4.774, -13.943], [4.672, 10.379, -13.86], [0.751, 10.379, -13.86], [2.741, 1.304, -13.712], [6.661, 1.304, -13.712], [0.882, 6.559, -13.588], [4.803, 6.559, -13.588], [2.129, 2.891, -11.917], [6.05, 2.892, -11.917], [4.082, 4.377, -11.839], [0.161, 4.377, -11.839], [1.747, 8.101, -11.787], [5.667, 8.101, -11.787], [7.672, 9.52, -11.668], [3.752, 9.52, -11.668], [1.925, 1.441, -9.936], [5.846, 1.442, -9.936], [7.785, 11.127, -9.882], [3.864, 11.128, -9.882], [5.939, 6.896, -9.74], [2.018, 6.896, -9.74], [3.987, 5.542, -9.75], [0.067, 5.542, -9.75], [5.865, 2.731, -7.884], [1.944, 2.731, -7.884], [3.939, 9.755, -7.879], [0.018, 9.755, -7.879], [1.982, 8.358, -7.847], [5.903, 8.358, -7.846], [7.832, 4.113, -7.834], [3.911, 4.113, -7.834], [0.007, 0.002, -5.883], [-0.003, 5.542, -5.892], [3.927, 0.002, -5.883], [3.918, 5.542, -5.892], [5.882, 6.942, -5.892], [5.887, 1.383, -5.888], [1.961, 6.942, -5.892], [1.967, 1.382, -5.888], [1.96, 2.772, -3.921], [1.96, 8.317, -3.921], [5.881, 2.772, -3.921], [5.881, 8.317, -3.921], [0.0, 9.703, -3.921], [0.0, 4.158, -3.921], [3.921, 9.703, -3.921], [3.921, 4.158, -3.921], [3.921, 5.545, -1.96], [3.921, 0.0, -1.96], [0.0, 5.545, -1.96], [0.0, 0.0, -1.96], [1.96, 1.386, -1.96], [1.96, 6.931, -1.96], [5.881, 1.386, -1.96], [5.881, 6.931, -1.96], [5.881, 8.317, 0.0], [5.881, 2.772, 0.0], [1.96, 8.317, 0.0], [1.96, 2.772, 0.0], [3.921, 4.158, 0.0], [3.921, 9.703, 0.0], [0.0, 4.158, 0.0], [0.0, 9.703, 0.0], [0.0, 0.0, 1.96], [0.0, 5.545, 1.96], [3.921, 0.0, 1.96], [3.921, 5.545, 1.96], [5.881, 6.931, 1.96], [5.881, 1.386, 1.96], [1.96, 6.931, 1.96], [1.96, 1.386, 1.96], [1.96, 2.772, 3.921], [1.96, 8.317, 3.921], [5.881, 2.772, 3.921], [5.881, 8.317, 3.921], [0.0, 9.703, 3.921], [0.0, 4.158, 3.921], [3.921, 9.703, 3.921], [3.921, 4.158, 3.921], [3.915, 5.538, 5.886], [3.917, 0.003, 5.886], [-0.006, 5.538, 5.886], [-0.004, 0.003, 5.886], [1.96, 1.381, 5.884], [1.954, 6.939, 5.896], [5.88, 1.381, 5.884], [5.875, 6.939, 5.896], [3.929, 4.104, 7.818], [0.008, 4.104, 7.818], [5.859, 8.372, 7.844], [1.939, 8.372, 7.844], [3.897, 9.754, 7.883], [7.817, 9.754, 7.883], [1.963, 2.709, 7.89], [5.884, 2.709, 7.89], [3.945, 5.587, 9.686], [0.024, 5.588, 9.686], [5.912, 6.934, 9.744], [1.992, 6.934, 9.744], [3.88, 11.054, 9.931], [7.801, 11.054, 9.932], [1.896, 1.371, 9.926], [5.817, 1.371, 9.926], [3.691, 4.351, 11.688], [7.612, 4.351, 11.688], [0.198, 9.477, 11.778], [4.12, 9.48, 11.78], [1.776, 2.933, 11.784], [5.697, 2.933, 11.784], [6.08, 7.972, 11.922], [2.161, 7.972, 11.922], [2.794, 6.002, 13.566], [6.714, 6.002, 13.566], [6.561, 2.071, 13.864], [2.64, 2.071, 13.864], [6.643, 9.702, 13.92], [2.721, 9.701, 13.921], [4.632, 0.329, 13.923], [4.686, 4.035, 13.918], [0.712, 0.331, 13.93], [0.766, 4.036, 13.918], [0.837, 7.758, 13.974], [4.758, 7.758, 13.974], [6.645, 4.11, 15.585], [2.726, 4.111, 15.585], [4.705, 5.871, 15.629], [0.784, 5.872, 15.629], [2.759, 7.698, 15.653], [6.68, 7.698, 15.653], [4.632, 2.207, 15.703], [0.711, 2.21, 15.704], [4.706, 9.596, 15.743], [0.785, 9.594, 15.744], [2.713, 0.364, 15.785], [6.631, 0.364, 15.786], [0.759, 4.066, 17.495], [6.622, 2.256, 17.52], [0.759, 0.371, 17.556], [6.658, 9.566, 17.54], [0.776, 7.716, 17.496], [6.652, 5.88, 17.499], [4.68, 4.065, 17.494], [2.701, 2.257, 17.52], [4.68, 0.371, 17.557], [2.738, 9.566, 17.54], [4.696, 7.716, 17.495], [2.732, 5.88, 17.499], [6.639, 4.056, 19.369], [0.751, 2.215, 19.366], [6.64, 0.372, 19.342], [0.773, 9.593, 19.343], [6.653, 7.727, 19.338], [0.77, 5.893, 19.341], [2.718, 4.056, 19.369], [4.672, 2.215, 19.366], [2.719, 0.372, 19.342], [4.693, 9.593, 19.343], [2.732, 7.727, 19.338], [4.691, 5.893, 19.34], [0.757, 4.054, 21.184], [6.627, 2.184, 21.209], [0.762, 0.344, 21.206], [6.657, 9.596, 21.159], [0.777, 7.762, 21.164], [6.655, 5.916, 21.175], [4.678, 4.054, 21.184], [2.707, 2.184, 21.209], [4.683, 0.344, 21.206], [2.736, 9.596, 21.159], [4.698, 7.762, 21.164], [2.734, 5.916, 21.175]]}, "structure_relaxed_in_r2scan": {"lattice_angstrom": [[7.841, 0.0, 0.0], [0.0, 11.089, 0.0], [1.926, 2.911, 38.63]], "species": ["Cu", "Cu", "Cu", "Cu", "Cu", "Cu", "Cu", "Cu", "Cu", "Cu", "Cu", "Cu", "Cu", "Cu", "Cu", "Cu", "Cu", "Cu", "Au", "Au", "Au", "Au", "Au", "Au", "Si", "Si", "Ge", "Ge", "Si", "Si", "Ge", "Ge", "Ge", "Ge", "Si", "Si", "Ge", "Ge", "Si", "Si", "Si", "Si", "Ge", "Ge", "Si", "Si", "Ge", "Ge", "Si", "Si", "Si", "Si", "Ge", "Ge", "Ge", "Ge", "Si", "Si", "Si", "Si", "Ge", "Ge", "Ge", "Ge", "Si", "Si", "Si", "Si", "Ge", "Ge", "Ge", "Ge", "Si", "Si", "Si", "Si", "Ge", "Ge", "Ge", "Ge", "Si", "Si", "Si", "Si", "Ge", "Ge", "Ge", "Ge", "Si", "Si", "Si", "Si", "Ge", "Ge", "Ge", "Ge", "Si", "Si", "Si", "Si", "Ge", "Ge", "Ge", "Ge", "Ge", "Ge", "Si", "Si", "Ge", "Ge", "Si", "Si", "Si", "Si", "Ge", "Ge", "Si", "Si", "Ge", "Ge", "Ge", "Ge", "Ge", "Ge", "Si", "Si", "Si", "Si", "Au", "Au", "Au", "Au", "Au", "Au", "Cu", "Cu", "Cu", "Cu", "Cu", "Cu", "Cu", "Cu", "Cu", "Cu", "Cu", "Cu", "Cu", "Cu", "Cu", "Cu", "Cu", "Cu", "Cu", "Au", "Cu", "Au", "Cu", "Au", "Cu", "Au", "Cu", "Au", "Cu", "Au", "Cu", "Cu", "Cu", "Cu", "Cu", "Cu", "Cu", "Cu", "Cu", "Cu", "Cu", "Cu", "Cu", "Au", "Cu", "Au", "Cu", "Au", "Cu", "Au", "Cu", "Au", "Cu", "Au"], "cartesian_positions_angstrom": [[2.77, 3.051, -15.683], [6.69, 3.051, -15.683], [6.626, 10.372, -15.649], [2.706, 10.372, -15.649], [0.776, 1.189, -15.659], [4.696, 1.189, -15.659], [4.746, 4.875, -15.632], [0.826, 4.875, -15.632], [2.782, 6.657, -15.638], [6.703, 6.657, -15.638], [0.806, 8.42, -15.59], [4.727, 8.42, -15.59], [4.733, 3.076, -13.969], [0.812, 3.076, -13.969], [6.652, 8.482, -13.922], [2.851, 4.801, -13.944], [2.731, 8.482, -13.922], [6.772, 4.801, -13.944], [4.619, 10.4, -13.854], [0.699, 10.4, -13.854], [2.701, 1.306, -13.68], [6.621, 1.306, -13.68], [0.914, 6.545, -13.545], [4.835, 6.545, -13.545], [2.152, 2.879, -11.89], [6.072, 2.879, -11.89], [4.104, 4.392, -11.849], [0.183, 4.392, -11.849], [1.74, 8.091, -11.759], [5.661, 8.091, -11.759], [7.676, 9.522, -11.659], [3.756, 9.522, -11.659], [1.927, 1.438, -9.917], [5.848, 1.438, -9.917], [7.785, 11.123, -9.873], [3.864, 11.123, -9.873], [5.957, 6.886, -9.726], [2.037, 6.886, -9.726], [4.006, 5.527, -9.736], [0.086, 5.527, -9.736], [5.867, 2.733, -7.869], [1.946, 2.733, -7.869], [3.942, 9.748, -7.878], [0.021, 9.748, -7.877], [1.987, 8.354, -7.842], [5.908, 8.354, -7.842], [7.834, 4.108, -7.824], [3.913, 4.107, -7.824], [0.01, -0.002, -5.883], [-0.002, 5.544, -5.89], [3.93, -0.002, -5.883], [3.919, 5.544, -5.89], [5.882, 6.941, -5.891], [5.888, 1.377, -5.884], [1.961, 6.941, -5.891], [1.968, 1.377, -5.884], [1.96, 2.772, -3.921], [1.96, 8.317, -3.921], [5.881, 2.772, -3.921], [5.881, 8.317, -3.921], [0.0, 9.703, -3.921], [0.0, 4.158, -3.921], [3.921, 9.703, -3.921], [3.921, 4.158, -3.921], [3.921, 5.545, -1.96], [3.921, 0.0, -1.96], [0.0, 5.545, -1.96], [0.0, 0.0, -1.96], [1.96, 1.386, -1.96], [1.96, 6.931, -1.96], [5.881, 1.386, -1.96], [5.881, 6.931, -1.96], [5.881, 8.317, 0.0], [5.881, 2.772, 0.0], [1.96, 8.317, 0.0], [1.96, 2.772, 0.0], [3.921, 4.158, 0.0], [3.921, 9.703, 0.0], [0.0, 4.158, 0.0], [0.0, 9.703, 0.0], [0.0, 0.0, 1.96], [0.0, 5.545, 1.96], [3.921, 0.0, 1.96], [3.921, 5.545, 1.96], [5.881, 6.931, 1.96], [5.881, 1.386, 1.96], [1.96, 6.931, 1.96], [1.96, 1.386, 1.96], [1.96, 2.772, 3.921], [1.96, 8.317, 3.921], [5.881, 2.772, 3.921], [5.881, 8.317, 3.921], [0.0, 9.703, 3.921], [0.0, 4.158, 3.921], [3.921, 9.703, 3.921], [3.921, 4.158, 3.921], [3.918, 5.535, 5.888], [3.921, 0.008, 5.885], [-0.002, 5.535, 5.888], [0.001, 0.008, 5.885], [1.963, 1.386, 5.886], [1.956, 6.936, 5.897], [5.884, 1.386, 5.886], [5.877, 6.936, 5.897], [3.938, 4.107, 7.826], [0.017, 4.107, 7.826], [5.869, 8.373, 7.839], [1.948, 8.373, 7.839], [3.904, 9.751, 7.873], [7.825, 9.751, 7.874], [1.973, 2.716, 7.89], [5.894, 2.716, 7.89], [3.971, 5.588, 9.693], [0.051, 5.588, 9.693], [5.938, 6.943, 9.74], [2.018, 6.943, 9.74], [3.899, 11.052, 9.919], [7.819, 11.052, 9.919], [1.913, 1.37, 9.92], [5.833, 1.37, 9.92], [3.711, 4.36, 11.692], [7.631, 4.36, 11.692], [0.222, 9.493, 11.784], [4.144, 9.495, 11.786], [1.806, 2.926, 11.771], [5.726, 2.926, 11.771], [6.11, 7.963, 11.93], [2.191, 7.964, 11.93], [2.807, 6.014, 13.541], [6.727, 6.014, 13.541], [6.527, 2.053, 13.861], [2.606, 2.054, 13.861], [6.62, 9.697, 13.911], [2.698, 9.696, 13.912], [4.606, 0.325, 13.879], [4.671, 4.038, 13.93], [0.686, 0.326, 13.884], [0.75, 4.038, 13.93], [0.843, 7.756, 13.969], [4.764, 7.756, 13.97], [6.648, 4.116, 15.574], [2.728, 4.117, 15.574], [4.69, 5.875, 15.633], [0.77, 5.875, 15.633], [2.738, 7.694, 15.66], [6.659, 7.694, 15.66], [4.619, 2.206, 15.7], [0.698, 2.208, 15.7], [4.689, 9.587, 15.733], [0.768, 9.586, 15.734], [2.724, 0.356, 15.784], [6.644, 0.356, 15.784], [0.761, 4.064, 17.487], [6.622, 2.254, 17.506], [0.758, 0.369, 17.552], [6.641, 9.567, 17.537], [0.756, 7.713, 17.488], [6.64, 5.872, 17.497], [4.682, 4.064, 17.487], [2.701, 2.254, 17.506], [4.678, 0.368, 17.553], [2.72, 9.567, 17.537], [4.676, 7.713, 17.487], [2.72, 5.872, 17.497], [6.633, 4.046, 19.359], [0.745, 2.215, 19.357], [6.635, 0.379, 19.329], [0.762, 9.58, 19.326], [6.653, 7.721, 19.324], [0.763, 5.899, 19.331], [2.713, 4.046, 19.359], [4.666, 2.215, 19.357], [2.714, 0.379, 19.329], [4.682, 9.58, 19.326], [2.732, 7.721, 19.324], [4.684, 5.899, 19.331], [0.758, 4.056, 21.167], [6.627, 2.183, 21.199], [0.765, 0.338, 21.187], [6.644, 9.591, 21.131], [0.762, 7.757, 21.145], [6.644, 5.914, 21.155], [4.679, 4.056, 21.167], [2.707, 2.183, 21.199], [4.685, 0.338, 21.187], [2.723, 9.592, 21.131], [4.683, 7.757, 21.145], [2.724, 5.914, 21.155]]}}, {"contact_face": "(100)", "contact_strains_percent": [5.0, -1.0], "area_angstrom2": 87.0, "formula": "Au30Cu78Ge52Si52", "electron_barrier_eV": 0.69, "hole_barrier_eV": 0.34, "interface_energy_J_per_m2": 0.89, "k_mesh": [6, 2, 1], "largest_force_eV_per_angstrom": 0.051, "relaxation_settled": true, "thickest_mixed_layer_angstrom": 0.0, "contact_atoms": 108, "contact_atoms_over_3.6_angstrom_from_the_semiconductors": 84, "structure_from_the_learned_potential": {"lattice_angstrom": [[0.0, 5.545, 0.0], [-15.682, 0.0, 0.0], [2.697, -0.024, 42.474]], "species": ["Cu", "Cu", "Cu", "Cu", "Cu", "Cu", "Cu", "Cu", "Cu", "Cu", "Cu", "Cu", "Cu", "Cu", "Cu", "Cu", "Au", "Au", "Cu", "Cu", "Au", "Au", "Au", "Au", "Si", "Si", "Si", "Ge", "Ge", "Si", "Ge", "Ge", "Ge", "Ge", "Ge", "Si", "Si", "Ge", "Si", "Si", "Si", "Si", "Si", "Si", "Ge", "Ge", "Ge", "Ge", "Si", "Si", "Si", "Si", "Ge", "Ge", "Ge", "Ge", "Si", "Si", "Si", "Si", "Ge", "Ge", "Ge", "Ge", "Si", "Si", "Si", "Si", "Ge", "Ge", "Ge", "Ge", "Si", "Si", "Si", "Si", "Ge", "Ge", "Ge", "Ge", "Si", "Si", "Si", "Si", "Ge", "Ge", "Ge", "Ge", "Si", "Si", "Si", "Si", "Ge", "Ge", "Ge", "Ge", "Si", "Si", "Si", "Si", "Ge", "Ge", "Ge", "Ge", "Ge", "Ge", "Ge", "Ge", "Si", "Si", "Si", "Si", "Si", "Si", "Ge", "Si", "Si", "Ge", "Ge", "Ge", "Ge", "Ge", "Si", "Ge", "Ge", "Si", "Si", "Si", "Au", "Au", "Au", "Au", "Cu", "Cu", "Au", "Au", "Cu", "Cu", "Cu", "Cu", "Cu", "Cu", "Cu", "Cu", "Cu", "Cu", "Cu", "Cu", "Cu", "Cu", "Cu", "Cu", "Cu", "Au", "Cu", "Au", "Cu", "Au", "Cu", "Au", "Cu", "Au", "Cu", "Au", "Cu", "Cu", "Cu", "Cu", "Cu", "Cu", "Cu", "Cu", "Cu", "Cu", "Cu", "Cu", "Cu", "Au", "Cu", "Au", "Cu", "Au", "Cu", "Au", "Cu", "Au", "Cu", "Au", "Cu", "Cu", "Cu", "Cu", "Cu", "Cu", "Cu", "Cu", "Cu", "Cu", "Cu", "Cu", "Cu", "Au", "Cu", "Au", "Cu", "Au", "Cu", "Au", "Cu", "Au", "Cu", "Au"], "cartesian_positions_angstrom": [[-0.668, 0.586, -15.819], [-3.269, 0.588, -15.817], [-13.723, 0.586, -15.801], [-5.895, 0.587, -15.799], [-11.105, 0.565, -15.749], [-8.51, 0.565, -15.749], [-5.894, 3.369, -15.748], [-13.724, 3.37, -15.749], [-3.279, 3.324, -15.748], [-0.66, 3.331, -15.748], [-11.106, 3.319, -15.724], [-8.51, 3.321, -15.723], [-7.202, 4.768, -14.042], [-12.418, 4.762, -14.041], [-9.807, 1.868, -14.004], [-15.018, 2.026, -13.954], [-4.56, 4.882, -13.962], [-15.059, 4.888, -13.96], [-4.598, 2.019, -13.949], [-1.969, 4.644, -13.942], [-1.965, 1.808, -13.93], [-12.445, 1.878, -13.869], [-7.172, 1.883, -13.867], [-9.811, 4.747, -13.811], [-5.879, 2.717, -11.882], [-13.712, 2.714, -11.88], [-9.792, 2.714, -11.838], [-7.856, 4.161, -11.762], [-11.73, 4.158, -11.764], [-1.952, 2.746, -11.748], [-3.903, 4.116, -11.681], [0.0, 4.112, -11.675], [-13.688, 1.388, -9.847], [-5.9, 1.39, -9.848], [-9.794, 1.366, -9.834], [-7.84, 5.548, -9.818], [-11.75, 5.546, -9.819], [-1.955, 1.348, -9.795], [-3.946, 5.562, -9.784], [-15.648, 5.563, -9.783], [-13.709, 2.761, -7.868], [-9.797, 2.759, -7.869], [-5.885, 2.762, -7.868], [-1.956, 2.766, -7.849], [-7.84, 4.159, -7.856], [-11.752, 4.159, -7.856], [-3.924, 4.154, -7.838], [-15.668, 4.153, -7.838], [-11.757, -0.006, -5.888], [-7.842, -0.006, -5.888], [-3.922, -0.002, -5.881], [0.005, -0.002, -5.881], [-13.714, 1.387, -5.892], [-9.798, 1.389, -5.89], [-5.882, 1.388, -5.891], [-1.957, 1.386, -5.883], [-9.802, 2.772, -3.921], [-5.881, 2.772, -3.921], [-1.96, 2.772, -3.921], [-13.722, 2.772, -3.921], [-11.762, 4.158, -3.921], [-7.841, 4.158, -3.921], [-3.921, 4.158, -3.921], [0.0, 4.158, -3.921], [-7.841, 0.0, -1.96], [-3.921, 0.0, -1.96], [0.0, 0.0, -1.96], [-11.762, 0.0, -1.96], [-9.802, 1.386, -1.96], [-5.881, 1.386, -1.96], [-1.96, 1.386, -1.96], [-13.722, 1.386, -1.96], [-5.881, 2.772, 0.0], [-1.96, 2.772, 0.0], [-13.722, 2.772, 0.0], [-9.802, 2.772, 0.0], [-7.841, 4.158, 0.0], [-3.921, 4.158, 0.0], [0.0, 4.158, 0.0], [-11.762, 4.158, 0.0], [-3.921, 0.0, 1.96], [0.0, 0.0, 1.96], [-11.762, 0.0, 1.96], [-7.841, 0.0, 1.96], [-5.881, 1.386, 1.96], [-1.96, 1.386, 1.96], [-13.722, 1.386, 1.96], [-9.802, 1.386, 1.96], [-1.96, 2.772, 3.921], [-13.722, 2.772, 3.921], [-9.802, 2.772, 3.921], [-5.881, 2.772, 3.921], [-3.921, 4.158, 3.921], [0.0, 4.158, 3.921], [-11.762, 4.158, 3.921], [-7.841, 4.158, 3.921], [-0.006, -0.008, 5.89], [-11.768, -0.003, 5.882], [-7.84, -0.004, 5.883], [-3.921, -0.008, 5.89], [-1.962, 1.387, 5.891], [-13.728, 1.384, 5.891], [-9.802, 1.383, 5.883], [-5.878, 1.385, 5.892], [-11.774, 4.149, 7.838], [-7.833, 4.149, 7.84], [-15.69, 4.155, 7.857], [-3.921, 4.155, 7.86], [-9.805, 2.764, 7.849], [-13.735, 2.758, 7.868], [-1.966, 2.756, 7.871], [-5.876, 2.755, 7.872], [-11.796, 5.558, 9.781], [-7.817, 5.555, 9.786], [-9.803, 1.341, 9.793], [-0.011, 5.54, 9.82], [-3.924, 5.542, 9.823], [-1.965, 1.358, 9.834], [-13.754, 1.381, 9.845], [-5.862, 1.385, 9.856], [-11.757, 4.1, 11.668], [-7.86, 4.11, 11.685], [-9.808, 2.733, 11.749], [-0.025, 4.145, 11.765], [-3.898, 4.15, 11.767], [-1.968, 2.698, 11.842], [-13.727, 2.706, 11.877], [-5.881, 2.71, 11.892], [-1.883, 4.724, 13.816], [-4.524, 1.87, 13.855], [-14.933, 1.851, 13.878], [-9.736, 1.784, 13.925], [-9.718, 4.621, 13.936], [-12.361, 2.011, 13.944], [-7.125, 4.85, 13.958], [-12.316, 4.872, 13.965], [-7.101, 1.985, 13.963], [-1.892, 1.848, 14.006], [-14.957, 4.732, 14.035], [-4.491, 4.756, 14.053], [-3.185, 3.301, 15.725], [-0.588, 3.294, 15.726], [-11.034, 3.31, 15.747], [-8.419, 3.303, 15.748], [-13.652, 3.348, 15.75], [-5.798, 3.346, 15.751], [-0.589, 0.542, 15.75], [-3.183, 0.548, 15.751], [-5.8, 0.567, 15.798], [-13.655, 0.561, 15.804], [-8.427, 0.56, 15.812], [-11.029, 0.57, 15.823], [-4.492, 4.705, 17.583], [-4.49, 1.947, 17.587], [-1.885, 1.934, 17.578], [-1.885, 4.694, 17.575], [-9.724, 4.702, 17.6], [-9.723, 1.956, 17.608], [-7.106, 1.945, 17.596], [-7.11, 4.699, 17.597], [-14.96, 4.703, 17.583], [-14.96, 1.946, 17.587], [-12.343, 1.947, 17.598], [-12.338, 4.698, 17.599], [-5.8, 3.322, 19.42], [-3.19, 3.322, 19.414], [-3.191, 0.548, 19.403], [-0.582, 0.548, 19.402], [-11.032, 3.324, 19.426], [-8.414, 3.326, 19.426], [-8.415, 0.55, 19.415], [-5.802, 0.55, 19.408], [-0.582, 3.322, 19.412], [-13.652, 3.323, 19.417], [-13.65, 0.55, 19.407], [-11.032, 0.552, 19.414], [-4.498, 4.709, 21.238], [-4.497, 1.93, 21.238], [-1.886, 1.933, 21.233], [-1.886, 4.712, 21.233], [-9.722, 4.712, 21.243], [-9.721, 1.933, 21.244], [-7.109, 1.933, 21.242], [-7.107, 4.712, 21.244], [-14.955, 4.712, 21.232], [-14.955, 1.933, 21.233], [-12.338, 1.934, 21.238], [-12.338, 4.714, 21.238], [-5.806, 3.319, 23.062], [-3.196, 3.322, 23.056], [-3.195, 0.548, 23.067], [-0.581, 0.55, 23.06], [-11.026, 3.321, 23.058], [-8.414, 3.322, 23.063], [-8.414, 0.546, 23.074], [-5.805, 0.547, 23.073], [-0.581, 3.324, 23.049], [-13.645, 3.324, 23.05], [-13.645, 0.551, 23.062], [-11.028, 0.551, 23.069], [-4.504, 4.702, 24.893], [-4.504, 1.945, 24.89], [-1.889, 1.945, 24.877], [-1.884, 4.697, 24.878], [-9.718, 4.702, 24.893], [-9.716, 1.945, 24.89], [-7.11, 1.932, 24.898], [-7.109, 4.692, 24.901], [-14.953, 4.701, 24.874], [-14.952, 1.955, 24.866], [-12.334, 1.946, 24.878], [-12.338, 4.697, 24.877]]}, "structure_relaxed_in_r2scan": {"lattice_angstrom": [[0.0, 5.545, 0.0], [-15.682, 0.0, 0.0], [2.781, -0.033, 42.432]], "species": ["Cu", "Cu", "Cu", "Cu", "Cu", "Cu", "Cu", "Cu", "Cu", "Cu", "Cu", "Cu", "Cu", "Cu", "Cu", "Cu", "Au", "Au", "Cu", "Cu", "Au", "Au", "Au", "Au", "Si", "Si", "Si", "Ge", "Ge", "Si", "Ge", "Ge", "Ge", "Ge", "Ge", "Si", "Si", "Ge", "Si", "Si", "Si", "Si", "Si", "Si", "Ge", "Ge", "Ge", "Ge", "Si", "Si", "Si", "Si", "Ge", "Ge", "Ge", "Ge", "Si", "Si", "Si", "Si", "Ge", "Ge", "Ge", "Ge", "Si", "Si", "Si", "Si", "Ge", "Ge", "Ge", "Ge", "Si", "Si", "Si", "Si", "Ge", "Ge", "Ge", "Ge", "Si", "Si", "Si", "Si", "Ge", "Ge", "Ge", "Ge", "Si", "Si", "Si", "Si", "Ge", "Ge", "Ge", "Ge", "Si", "Si", "Si", "Si", "Ge", "Ge", "Ge", "Ge", "Ge", "Ge", "Ge", "Ge", "Si", "Si", "Si", "Si", "Si", "Si", "Ge", "Si", "Si", "Ge", "Ge", "Ge", "Ge", "Ge", "Si", "Ge", "Ge", "Si", "Si", "Si", "Au", "Au", "Au", "Au", "Cu", "Cu", "Au", "Au", "Cu", "Cu", "Cu", "Cu", "Cu", "Cu", "Cu", "Cu", "Cu", "Cu", "Cu", "Cu", "Cu", "Cu", "Cu", "Cu", "Cu", "Au", "Cu", "Au", "Cu", "Au", "Cu", "Au", "Cu", "Au", "Cu", "Au", "Cu", "Cu", "Cu", "Cu", "Cu", "Cu", "Cu", "Cu", "Cu", "Cu", "Cu", "Cu", "Cu", "Au", "Cu", "Au", "Cu", "Au", "Cu", "Au", "Cu", "Au", "Cu", "Au", "Cu", "Cu", "Cu", "Cu", "Cu", "Cu", "Cu", "Cu", "Cu", "Cu", "Cu", "Cu", "Cu", "Au", "Cu", "Au", "Cu", "Au", "Cu", "Au", "Cu", "Au", "Cu", "Au"], "cartesian_positions_angstrom": [[-0.707, 0.609, -15.822], [-3.303, 0.598, -15.803], [-13.768, 0.6, -15.785], [-5.93, 0.607, -15.765], [-11.146, 0.56, -15.721], [-8.547, 0.568, -15.718], [-5.932, 3.383, -15.706], [-13.766, 3.389, -15.713], [-3.314, 3.331, -15.721], [-0.697, 3.33, -15.723], [-11.147, 3.32, -15.685], [-8.55, 3.325, -15.68], [-7.221, 4.791, -14.003], [-12.457, 4.766, -13.993], [-9.834, 1.858, -13.961], [-15.064, 2.063, -13.903], [-4.583, 4.911, -13.941], [-15.105, 4.939, -13.954], [-4.603, 2.038, -13.91], [-2.001, 4.63, -13.912], [-1.988, 1.774, -13.911], [-12.482, 1.872, -13.86], [-7.198, 1.897, -13.832], [-9.84, 4.746, -13.786], [-5.882, 2.699, -11.85], [-13.649, 2.699, -11.84], [-9.764, 2.728, -11.806], [-7.837, 4.158, -11.728], [-11.7, 4.159, -11.726], [-1.926, 2.748, -11.749], [-3.896, 4.089, -11.684], [0.052, 4.077, -11.682], [-13.672, 1.382, -9.825], [-5.879, 1.386, -9.829], [-9.777, 1.372, -9.813], [-7.822, 5.557, -9.796], [-11.729, 5.555, -9.792], [-1.937, 1.343, -9.81], [-3.926, 5.554, -9.798], [-15.63, 5.551, -9.8], [-13.705, 2.768, -7.862], [-9.786, 2.772, -7.86], [-5.869, 2.769, -7.865], [-1.945, 2.764, -7.864], [-7.827, 4.153, -7.848], [-11.746, 4.15, -7.847], [-3.91, 4.15, -7.849], [-15.664, 4.152, -7.848], [-11.754, -0.002, -5.886], [-7.834, -0.001, -5.886], [-3.913, -0.002, -5.886], [0.007, -0.002, -5.884], [-13.714, 1.387, -5.89], [-9.794, 1.388, -5.89], [-5.874, 1.388, -5.892], [-1.953, 1.389, -5.888], [-9.802, 2.772, -3.921], [-5.881, 2.772, -3.921], [-1.96, 2.772, -3.921], [-13.722, 2.772, -3.921], [-11.762, 4.158, -3.921], [-7.841, 4.158, -3.921], [-3.921, 4.158, -3.921], [0.0, 4.158, -3.921], [-7.841, 0.0, -1.96], [-3.921, 0.0, -1.96], [0.0, 0.0, -1.96], [-11.762, 0.0, -1.96], [-9.802, 1.386, -1.96], [-5.881, 1.386, -1.96], [-1.96, 1.386, -1.96], [-13.722, 1.386, -1.96], [-5.881, 2.772, 0.0], [-1.96, 2.772, 0.0], [-13.722, 2.772, 0.0], [-9.802, 2.772, 0.0], [-7.841, 4.158, 0.0], [-3.921, 4.158, 0.0], [0.0, 4.158, 0.0], [-11.762, 4.158, 0.0], [-3.921, 0.0, 1.96], [0.0, 0.0, 1.96], [-11.762, 0.0, 1.96], [-7.841, 0.0, 1.96], [-5.881, 1.386, 1.96], [-1.96, 1.386, 1.96], [-13.722, 1.386, 1.96], [-9.802, 1.386, 1.96], [-1.96, 2.772, 3.921], [-13.722, 2.772, 3.921], [-9.802, 2.772, 3.921], [-5.881, 2.772, 3.921], [-3.921, 4.158, 3.921], [0.0, 4.158, 3.921], [-11.762, 4.158, 3.921], [-7.841, 4.158, 3.921], [-0.008, -0.005, 5.889], [-11.769, -0.005, 5.888], [-7.849, -0.005, 5.889], [-3.928, -0.004, 5.889], [-1.968, 1.386, 5.891], [-13.73, 1.386, 5.891], [-9.809, 1.387, 5.889], [-5.888, 1.386, 5.893], [-11.782, 4.147, 7.852], [-7.853, 4.146, 7.853], [-15.7, 4.146, 7.851], [-3.937, 4.149, 7.853], [-9.818, 2.759, 7.868], [-13.74, 2.763, 7.867], [-1.978, 2.767, 7.865], [-5.894, 2.764, 7.87], [-11.816, 5.542, 9.809], [-7.838, 5.547, 9.805], [-9.826, 1.336, 9.815], [-0.036, 5.547, 9.8], [-3.943, 5.55, 9.804], [-1.987, 1.366, 9.819], [-13.774, 1.375, 9.831], [-5.886, 1.381, 9.837], [-11.814, 4.062, 11.689], [-7.868, 4.08, 11.693], [-9.836, 2.734, 11.761], [-0.064, 4.148, 11.733], [-3.928, 4.147, 11.737], [-2.002, 2.716, 11.817], [-13.797, 2.689, 11.851], [-5.88, 2.687, 11.866], [-1.887, 4.724, 13.804], [-4.531, 1.877, 13.84], [-14.926, 1.841, 13.876], [-9.746, 1.751, 13.921], [-9.726, 4.606, 13.922], [-12.348, 2.045, 13.916], [-7.14, 4.874, 13.952], [-12.303, 4.919, 13.97], [-7.126, 2.002, 13.927], [-1.895, 1.836, 13.969], [-14.95, 4.732, 14.001], [-4.502, 4.772, 14.022], [-3.182, 3.297, 15.696], [-0.585, 3.291, 15.702], [-11.035, 3.306, 15.74], [-8.419, 3.299, 15.735], [-13.649, 3.361, 15.73], [-5.799, 3.356, 15.722], [-0.586, 0.531, 15.736], [-3.184, 0.549, 15.734], [-5.803, 0.58, 15.779], [-13.648, 0.569, 15.805], [-8.432, 0.567, 15.811], [-11.027, 0.584, 15.84], [-4.492, 4.709, 17.566], [-4.49, 1.958, 17.558], [-1.882, 1.929, 17.562], [-1.89, 4.682, 17.549], [-9.724, 4.7, 17.568], [-9.711, 1.966, 17.617], [-7.106, 1.952, 17.576], [-7.103, 4.7, 17.581], [-14.953, 4.704, 17.565], [-14.965, 1.954, 17.571], [-12.341, 1.958, 17.577], [-12.334, 4.697, 17.601], [-5.792, 3.321, 19.402], [-3.185, 3.313, 19.401], [-3.187, 0.554, 19.378], [-0.581, 0.54, 19.382], [-11.027, 3.32, 19.426], [-8.402, 3.342, 19.423], [-8.405, 0.539, 19.403], [-5.789, 0.558, 19.388], [-0.579, 3.331, 19.402], [-13.65, 3.32, 19.406], [-13.647, 0.559, 19.392], [-11.029, 0.56, 19.403], [-4.488, 4.709, 21.228], [-4.488, 1.925, 21.227], [-1.877, 1.933, 21.223], [-1.89, 4.719, 21.221], [-9.715, 4.715, 21.235], [-9.702, 1.928, 21.231], [-7.098, 1.933, 21.234], [-7.085, 4.72, 21.235], [-14.942, 4.715, 21.22], [-14.954, 1.928, 21.225], [-12.329, 1.934, 21.229], [-12.328, 4.72, 21.227], [-5.788, 3.31, 23.054], [-3.182, 3.318, 23.052], [-3.184, 0.557, 23.066], [-0.567, 0.538, 23.051], [-11.005, 3.317, 23.048], [-8.394, 3.331, 23.052], [-8.392, 0.537, 23.074], [-5.786, 0.552, 23.077], [-0.57, 3.34, 23.031], [-13.627, 3.322, 23.029], [-13.626, 0.555, 23.052], [-11.008, 0.558, 23.063], [-4.474, 4.704, 24.887], [-4.477, 1.953, 24.895], [-1.859, 1.95, 24.878], [-1.864, 4.697, 24.868], [-9.695, 4.702, 24.888], [-9.683, 1.952, 24.882], [-7.084, 1.924, 24.892], [-7.076, 4.677, 24.903], [-14.924, 4.696, 24.885], [-14.935, 1.964, 24.834], [-12.307, 1.954, 24.875], [-12.313, 4.694, 24.853]]}}, {"contact_face": "(110)", "contact_strains_percent": [5.0, 5.0], "area_angstrom2": 43.5, "formula": "Au13Cu31Ge24Si26", "electron_barrier_eV": 0.64, "hole_barrier_eV": 0.4, "interface_energy_J_per_m2": 0.8, "rough_electron_barriers_at_the_semiconductors_upper_and_lower_faces_from_the_field_in_its_middle_eV": [0.48, 0.79], "k_mesh": [4, 4, 1], "largest_force_eV_per_angstrom": 0.047, "relaxation_settled": true, "thickest_mixed_layer_angstrom": 0.4, "contact_atoms": 44, "contact_atoms_over_3.6_angstrom_from_the_semiconductors": 29, "structure_from_the_learned_potential": {"lattice_angstrom": [[3.921, 5.545, 0.0], [-3.921, 5.545, 0.0], [-0.927, 3.226, 38.553]], "species": ["Cu", "Cu", "Au", "Au", "Cu", "Cu", "Cu", "Cu", "Au", "Au", "Si", "Si", "Ge", "Ge", "Ge", "Ge", "Si", "Si", "Si", "Si", "Ge", "Ge", "Si", "Si", "Ge", "Ge", "Si", "Si", "Ge", "Ge", "Si", "Si", "Ge", "Ge", "Si", "Si", "Ge", "Ge", "Si", "Si", "Ge", "Ge", "Si", "Si", "Ge", "Ge", "Si", "Si", "Ge", "Ge", "Si", "Si", "Ge", "Ge", "Ge", "Ge", "Si", "Si", "Au", "Cu", "Si", "Si", "Cu", "Cu", "Au", "Au", "Cu", "Cu", "Cu", "Cu", "Au", "Au", "Cu", "Cu", "Cu", "Cu", "Cu", "Cu", "Cu", "Cu", "Au", "Au", "Cu", "Cu", "Cu", "Cu", "Cu", "Cu", "Au", "Au", "Cu", "Cu", "Cu", "Cu"], "cartesian_positions_angstrom": [[0.904, 6.239, -15.495], [-3.013, 6.237, -15.495], [0.917, 3.472, -15.358], [0.918, 9.016, -15.358], [-1.098, 2.073, -14.156], [-1.1, 7.617, -14.156], [-0.994, 4.866, -14.148], [2.927, 4.855, -14.141], [0.916, 6.261, -12.979], [-3.007, 6.26, -12.978], [-1.979, 8.267, -11.919], [1.942, 8.266, -11.918], [0.0, 4.147, -11.833], [0.0, 9.691, -11.83], [-1.945, 6.945, -9.854], [1.975, 6.945, -9.853], [0.0, 11.091, -9.842], [0.0, 5.546, -9.843], [-1.956, 8.317, -7.869], [1.965, 8.317, -7.868], [0.005, 9.709, -7.858], [0.005, 4.164, -7.858], [-3.918, 5.543, -5.888], [0.002, 5.543, -5.888], [-1.957, 6.934, -5.893], [1.964, 6.934, -5.892], [-1.96, 8.317, -3.921], [-1.96, 2.772, -3.921], [0.0, 9.703, -3.921], [0.0, 4.158, -3.921], [0.0, 0.0, -1.96], [0.0, 5.545, -1.96], [-1.96, 6.931, -1.96], [1.96, 6.931, -1.96], [-1.96, 8.317, 0.0], [-1.96, 2.772, 0.0], [0.0, 9.703, 0.0], [0.0, 4.158, 0.0], [-3.921, 5.545, 1.96], [0.0, 5.545, 1.96], [-1.96, 6.931, 1.96], [1.96, 6.931, 1.96], [1.96, 2.772, 3.921], [-1.96, 2.772, 3.921], [0.0, 9.703, 3.921], [0.0, 4.158, 3.921], [-3.919, 5.533, 5.905], [-0.009, 5.532, 5.907], [-1.962, 6.925, 5.867], [1.958, 6.916, 5.872], [1.955, 2.805, 7.784], [-1.966, 2.776, 7.81], [-0.0, 9.707, 7.898], [-0.009, 4.163, 7.903], [-1.965, 6.985, 9.735], [1.952, 6.915, 9.753], [-0.003, 11.002, 9.957], [-0.013, 5.454, 9.967], [-1.978, 4.853, 11.533], [1.958, 5.036, 11.527], [-1.97, 8.186, 11.828], [1.951, 7.998, 11.903], [0.086, 3.83, 12.734], [-0.107, 9.364, 12.746], [0.002, 6.658, 12.868], [-0.018, 1.122, 12.869], [1.953, 5.265, 14.138], [-1.97, 5.308, 14.211], [-1.967, 8.003, 14.23], [1.95, 7.973, 14.294], [-0.009, 3.923, 15.41], [-0.007, 9.468, 15.414], [-0.024, 6.671, 15.481], [0.0, 1.127, 15.482], [-1.97, 8.091, 16.742], [1.951, 5.322, 16.713], [1.952, 8.098, 16.768], [-1.969, 5.316, 16.738], [-0.007, 3.935, 17.98], [-0.014, 9.479, 17.983], [-0.009, 1.159, 18.044], [-0.008, 6.704, 18.043], [-1.969, 5.323, 19.303], [-1.969, 8.084, 19.307], [1.951, 5.323, 19.295], [1.951, 8.084, 19.318], [-0.012, 1.161, 20.614], [-0.012, 6.705, 20.614], [-0.009, 9.477, 20.537], [-0.007, 3.932, 20.536], [1.943, 8.081, 21.885], [-1.964, 5.326, 21.871], [-1.978, 8.079, 21.879], [1.957, 5.327, 21.869]]}, "structure_relaxed_in_r2scan": {"lattice_angstrom": [[3.921, 5.545, 0.0], [-3.921, 5.545, 0.0], [-0.96, 3.239, 38.485]], "species": ["Cu", "Cu", "Au", "Au", "Cu", "Cu", "Cu", "Cu", "Au", "Au", "Si", "Si", "Ge", "Ge", "Ge", "Ge", "Si", "Si", "Si", "Si", "Ge", "Ge", "Si", "Si", "Ge", "Ge", "Si", "Si", "Ge", "Ge", "Si", "Si", "Ge", "Ge", "Si", "Si", "Ge", "Ge", "Si", "Si", "Ge", "Ge", "Si", "Si", "Ge", "Ge", "Si", "Si", "Ge", "Ge", "Si", "Si", "Ge", "Ge", "Ge", "Ge", "Si", "Si", "Au", "Cu", "Si", "Si", "Cu", "Cu", "Au", "Au", "Cu", "Cu", "Cu", "Cu", "Au", "Au", "Cu", "Cu", "Cu", "Cu", "Cu", "Cu", "Cu", "Cu", "Au", "Au", "Cu", "Cu", "Cu", "Cu", "Cu", "Cu", "Au", "Au", "Cu", "Cu", "Cu", "Cu"], "cartesian_positions_angstrom": [[0.934, 6.254, -15.477], [-2.982, 6.254, -15.478], [0.94, 3.481, -15.33], [0.944, 9.029, -15.33], [-1.077, 2.096, -14.127], [-1.078, 7.636, -14.133], [-0.97, 4.884, -14.14], [2.948, 4.878, -14.132], [0.954, 6.268, -12.962], [-2.969, 6.266, -12.963], [-2.004, 8.27, -11.897], [1.916, 8.268, -11.892], [-0.007, 4.166, -11.836], [-0.005, 9.711, -11.827], [-1.961, 6.935, -9.823], [1.959, 6.936, -9.819], [-0.014, 11.087, -9.805], [-0.013, 5.54, -9.809], [-1.965, 8.318, -7.856], [1.956, 8.318, -7.853], [-0.006, 9.704, -7.846], [-0.006, 4.16, -7.848], [-3.922, 5.541, -5.883], [-0.001, 5.541, -5.884], [-1.961, 6.936, -5.89], [1.96, 6.936, -5.888], [-1.96, 8.317, -3.921], [-1.96, 2.772, -3.921], [0.0, 9.703, -3.921], [0.0, 4.158, -3.921], [0.0, 0.0, -1.96], [0.0, 5.545, -1.96], [-1.96, 6.931, -1.96], [1.96, 6.931, -1.96], [-1.96, 8.317, 0.0], [-1.96, 2.772, 0.0], [0.0, 9.703, 0.0], [0.0, 4.158, 0.0], [-3.921, 5.545, 1.96], [0.0, 5.545, 1.96], [-1.96, 6.931, 1.96], [1.96, 6.931, 1.96], [1.96, 2.772, 3.921], [-1.96, 2.772, 3.921], [0.0, 9.703, 3.921], [0.0, 4.158, 3.921], [-3.919, 5.524, 5.903], [-0.006, 5.523, 5.905], [-1.962, 6.917, 5.859], [1.958, 6.91, 5.866], [1.958, 2.789, 7.768], [-1.964, 2.761, 7.796], [0.002, 9.7, 7.899], [-0.009, 4.154, 7.903], [-1.96, 6.997, 9.757], [1.957, 6.932, 9.777], [-0.004, 11.006, 9.942], [-0.008, 5.457, 9.95], [-1.974, 4.84, 11.477], [1.958, 5.024, 11.497], [-1.963, 8.194, 11.836], [1.959, 7.997, 11.919], [0.09, 3.864, 12.734], [-0.098, 9.402, 12.746], [-0.005, 6.695, 12.865], [-0.002, 1.155, 12.866], [1.957, 5.28, 14.138], [-1.965, 5.325, 14.213], [-1.961, 8.03, 14.25], [1.958, 8.0, 14.309], [-0.002, 3.94, 15.398], [-0.004, 9.484, 15.403], [-0.014, 6.672, 15.476], [0.015, 1.128, 15.476], [-1.965, 8.096, 16.753], [1.952, 5.33, 16.739], [1.956, 8.105, 16.78], [-1.969, 5.311, 16.771], [-0.004, 3.934, 17.962], [-0.013, 9.479, 17.965], [-0.001, 1.168, 18.025], [-0.003, 6.713, 18.025], [-1.981, 5.336, 19.293], [-1.957, 8.078, 19.297], [1.94, 5.338, 19.28], [1.963, 8.074, 19.312], [-0.02, 1.166, 20.583], [-0.016, 6.71, 20.583], [-0.012, 9.486, 20.499], [-0.01, 3.941, 20.497], [1.919, 8.11, 21.843], [-1.958, 5.323, 21.836], [-2.001, 8.11, 21.836], [1.963, 5.329, 21.828]]}}, {"contact_face": "(110)", "contact_strains_percent": [5.0, 5.0], "area_angstrom2": 65.2, "formula": "Au18Cu47Ge38Si39", "electron_barrier_eV": 0.69, "hole_barrier_eV": 0.34, "interface_energy_J_per_m2": 0.85, "k_mesh": [4, 4, 1], "largest_force_eV_per_angstrom": 0.064, "relaxation_settled": true, "thickest_mixed_layer_angstrom": 0.0, "contact_atoms": 65, "contact_atoms_over_3.6_angstrom_from_the_semiconductors": 42, "structure_from_the_learned_potential": {"lattice_angstrom": [[3.921, 5.545, 0.0], [-7.841, 5.545, 0.0], [-0.84, 2.058, 39.051]], "species": ["Cu", "Au", "Au", "Cu", "Cu", "Au", "Cu", "Cu", "Cu", "Cu", "Cu", "Cu", "Au", "Au", "Cu", "Cu", "Cu", "Au", "Ge", "Si", "Si", "Si", "Ge", "Ge", "Ge", "Si", "Ge", "Si", "Si", "Ge", "Si", "Ge", "Si", "Si", "Si", "Ge", "Ge", "Ge", "Si", "Si", "Si", "Ge", "Ge", "Ge", "Si", "Si", "Si", "Ge", "Ge", "Ge", "Si", "Si", "Si", "Ge", "Ge", "Ge", "Si", "Si", "Si", "Ge", "Ge", "Ge", "Si", "Si", "Si", "Ge", "Ge", "Ge", "Si", "Si", "Si", "Ge", "Ge", "Ge", "Ge", "Ge", "Ge", "Si", "Si", "Si", "Si", "Ge", "Si", "Si", "Ge", "Ge", "Ge", "Si", "Ge", "Si", "Ge", "Si", "Si", "Ge", "Si", "Au", "Au", "Cu", "Au", "Cu", "Cu", "Cu", "Cu", "Cu", "Cu", "Cu", "Cu", "Au", "Cu", "Cu", "Au", "Au", "Cu", "Cu", "Cu", "Cu", "Cu", "Cu", "Cu", "Cu", "Cu", "Au", "Au", "Au", "Cu", "Cu", "Cu", "Cu", "Cu", "Cu", "Cu", "Cu", "Cu", "Au", "Au", "Au", "Cu", "Cu", "Cu", "Cu", "Cu", "Cu"], "cartesian_positions_angstrom": [[-6.712, 5.936, -14.722], [-4.048, 6.847, -14.681], [2.408, 5.084, -14.665], [-1.494, 7.782, -14.643], [-0.172, 4.142, -14.617], [-2.753, 3.173, -14.588], [-4.959, 4.551, -13.631], [-0.551, 1.875, -13.596], [1.819, 2.672, -13.518], [0.343, 6.429, -13.441], [-3.612, 9.199, -13.297], [-2.082, 5.446, -13.248], [-6.674, 5.904, -12.117], [-1.575, 7.976, -12.061], [-4.037, 6.896, -12.074], [2.406, 5.644, -12.064], [-2.179, 2.597, -11.977], [0.117, 4.132, -11.971], [-3.717, 4.327, -11.618], [-5.253, 8.894, -11.375], [3.77, 5.446, -10.011], [-0.002, 5.442, -9.922], [1.87, 6.968, -9.888], [-1.87, 6.942, -9.812], [-5.824, 7.006, -9.814], [-3.86, 5.64, -9.647], [-3.91, 9.709, -7.926], [-1.951, 2.756, -7.882], [-1.938, 8.332, -7.869], [-0.012, 4.163, -7.875], [1.941, 2.792, -7.815], [-3.899, 4.149, -7.778], [-3.91, 5.557, -5.856], [-7.842, 5.53, -5.919], [-0.004, 5.541, -5.9], [-1.955, 6.947, -5.892], [-5.882, 6.924, -5.874], [1.964, 6.926, -5.901], [-1.96, 8.317, -3.921], [-5.881, 8.317, -3.921], [-1.96, 2.772, -3.921], [-3.921, 4.158, -3.921], [-3.921, 9.703, -3.921], [0.0, 4.158, -3.921], [-3.921, 5.545, -1.96], [0.0, 0.0, -1.96], [0.0, 5.545, -1.96], [-1.96, 6.931, -1.96], [-5.881, 6.931, -1.96], [1.96, 6.931, -1.96], [-1.96, 8.317, 0.0], [-5.881, 8.317, 0.0], [-1.96, 2.772, 0.0], [-3.921, 4.158, 0.0], [-3.921, 9.703, 0.0], [0.0, 4.158, 0.0], [-3.921, 5.545, 1.96], [-7.841, 5.545, 1.96], [0.0, 5.545, 1.96], [-1.96, 6.931, 1.96], [-5.881, 6.931, 1.96], [1.96, 6.931, 1.96], [-1.96, 8.317, 3.921], [1.96, 2.772, 3.921], [-1.96, 2.772, 3.921], [-3.921, 4.158, 3.921], [-3.921, 9.703, 3.921], [0.0, 4.158, 3.921], [-3.923, 5.544, 5.886], [-7.85, 5.543, 5.894], [-0.002, 5.54, 5.877], [-1.961, 6.929, 5.874], [-5.884, 6.931, 5.902], [1.955, 6.932, 5.89], [-0.004, 4.142, 7.828], [-3.931, 9.7, 7.865], [-3.924, 4.17, 7.859], [-1.964, 8.327, 7.822], [-1.971, 2.764, 7.864], [-5.887, 8.3, 7.892], [-0.009, 5.548, 9.757], [-1.963, 6.933, 9.76], [-3.915, 5.552, 9.836], [-3.95, 11.079, 9.846], [1.942, 6.93, 9.843], [-5.884, 6.926, 9.887], [-0.087, 4.128, 11.676], [-1.895, 8.364, 11.69], [-3.867, 4.2, 11.811], [-2.01, 2.696, 11.868], [-3.838, 9.768, 11.888], [1.76, 2.599, 12.008], [-7.099, 6.251, 13.364], [-1.824, 7.043, 13.681], [-0.045, 5.446, 13.715], [-1.997, 1.458, 13.945], [-3.756, 5.333, 14.045], [-2.239, 9.723, 14.128], [-4.926, 8.877, 14.113], [0.22, 2.942, 14.128], [-5.68, 6.61, 15.381], [-0.28, 8.5, 15.381], [-1.729, 3.914, 15.386], [3.637, 5.648, 15.485], [-3.129, 7.541, 15.597], [1.161, 4.85, 15.576], [1.626, 7.142, 16.613], [-0.984, 6.19, 16.663], [-3.618, 5.239, 16.661], [-4.93, 8.924, 16.711], [0.281, 2.491, 16.702], [-2.279, 9.838, 16.737], [3.569, 5.704, 18.004], [-5.564, 6.638, 17.942], [-1.671, 3.884, 17.934], [0.94, 4.791, 18.03], [-2.936, 7.549, 18.066], [-0.318, 8.472, 17.951], [0.302, 2.469, 19.238], [-1.002, 6.175, 19.239], [-2.309, 9.861, 19.274], [1.618, 7.108, 19.237], [-3.62, 5.237, 19.265], [-4.923, 8.941, 19.278], [0.956, 4.796, 20.537], [3.556, 5.702, 20.565], [-0.351, 8.479, 20.53], [-1.647, 3.872, 20.493], [-5.592, 6.616, 20.486], [-2.985, 7.54, 20.599], [1.611, 7.095, 21.816], [-3.617, 5.244, 21.854], [-4.923, 8.945, 21.83], [-1.0, 6.183, 21.82], [-2.32, 9.856, 21.83], [0.302, 2.469, 21.785], [-1.688, 3.865, 23.01], [0.97, 4.791, 23.054], [-2.933, 7.534, 23.17], [-0.361, 8.503, 23.092], [3.566, 5.716, 23.15], [-5.522, 6.625, 22.991]]}, "structure_relaxed_in_r2scan": {"lattice_angstrom": [[3.921, 5.545, 0.0], [-7.841, 5.545, 0.0], [-0.806, 2.043, 38.972]], "species": ["Cu", "Au", "Au", "Cu", "Cu", "Au", "Cu", "Cu", "Cu", "Cu", "Cu", "Cu", "Au", "Au", "Cu", "Cu", "Cu", "Au", "Ge", "Si", "Si", "Si", "Ge", "Ge", "Ge", "Si", "Ge", "Si", "Si", "Ge", "Si", "Ge", "Si", "Si", "Si", "Ge", "Ge", "Ge", "Si", "Si", "Si", "Ge", "Ge", "Ge", "Si", "Si", "Si", "Ge", "Ge", "Ge", "Si", "Si", "Si", "Ge", "Ge", "Ge", "Si", "Si", "Si", "Ge", "Ge", "Ge", "Si", "Si", "Si", "Ge", "Ge", "Ge", "Si", "Si", "Si", "Ge", "Ge", "Ge", "Ge", "Ge", "Ge", "Si", "Si", "Si", "Si", "Ge", "Si", "Si", "Ge", "Ge", "Ge", "Si", "Ge", "Si", "Ge", "Si", "Si", "Ge", "Si", "Au", "Au", "Cu", "Au", "Cu", "Cu", "Cu", "Cu", "Cu", "Cu", "Cu", "Cu", "Au", "Cu", "Cu", "Au", "Au", "Cu", "Cu", "Cu", "Cu", "Cu", "Cu", "Cu", "Cu", "Cu", "Au", "Au", "Au", "Cu", "Cu", "Cu", "Cu", "Cu", "Cu", "Cu", "Cu", "Cu", "Au", "Au", "Au", "Cu", "Cu", "Cu", "Cu", "Cu", "Cu"], "cartesian_positions_angstrom": [[-6.717, 5.951, -14.67], [-4.051, 6.862, -14.649], [2.394, 5.124, -14.635], [-1.511, 7.792, -14.613], [-0.179, 4.166, -14.587], [-2.785, 3.181, -14.551], [-4.974, 4.572, -13.6], [-0.533, 1.906, -13.594], [1.823, 2.684, -13.472], [0.286, 6.449, -13.413], [-3.628, 9.236, -13.301], [-2.092, 5.454, -13.211], [-6.689, 5.93, -12.065], [-1.608, 8.015, -12.038], [-4.037, 6.937, -12.053], [2.369, 5.724, -12.085], [-2.144, 2.636, -11.964], [0.136, 4.15, -11.951], [-3.737, 4.304, -11.6], [-5.206, 8.97, -11.363], [3.716, 5.379, -10.006], [0.004, 5.436, -9.895], [1.867, 6.96, -9.879], [-1.861, 6.926, -9.815], [-5.785, 7.008, -9.844], [-3.837, 5.616, -9.628], [-3.902, 9.689, -7.902], [-1.942, 2.757, -7.869], [-1.928, 8.317, -7.865], [0.0, 4.146, -7.867], [1.949, 2.77, -7.802], [-3.897, 4.14, -7.76], [-3.903, 5.553, -5.847], [-7.84, 5.527, -5.912], [0.001, 5.536, -5.899], [-1.95, 6.942, -5.89], [-5.876, 6.911, -5.867], [1.967, 6.921, -5.9], [-1.96, 8.317, -3.921], [-5.881, 8.317, -3.921], [-1.96, 2.772, -3.921], [-3.921, 4.158, -3.921], [-3.921, 9.703, -3.921], [0.0, 4.158, -3.921], [-3.921, 5.545, -1.96], [0.0, 0.0, -1.96], [0.0, 5.545, -1.96], [-1.96, 6.931, -1.96], [-5.881, 6.931, -1.96], [1.96, 6.931, -1.96], [-1.96, 8.317, 0.0], [-5.881, 8.317, 0.0], [-1.96, 2.772, 0.0], [-3.921, 4.158, 0.0], [-3.921, 9.703, 0.0], [0.0, 4.158, 0.0], [-3.921, 5.545, 1.96], [-7.841, 5.545, 1.96], [0.0, 5.545, 1.96], [-1.96, 6.931, 1.96], [-5.881, 6.931, 1.96], [1.96, 6.931, 1.96], [-1.96, 8.317, 3.921], [1.96, 2.772, 3.921], [-1.96, 2.772, 3.921], [-3.921, 4.158, 3.921], [-3.921, 9.703, 3.921], [0.0, 4.158, 3.921], [-3.924, 5.538, 5.892], [-7.851, 5.542, 5.893], [-0.0, 5.544, 5.872], [-1.964, 6.928, 5.87], [-5.882, 6.932, 5.904], [1.955, 6.939, 5.893], [-0.003, 4.152, 7.823], [-3.928, 9.694, 7.855], [-3.928, 4.167, 7.87], [-1.963, 8.319, 7.818], [-1.968, 2.772, 7.869], [-5.89, 8.307, 7.89], [0.001, 5.556, 9.752], [-1.974, 6.924, 9.753], [-3.922, 5.536, 9.857], [-3.952, 11.084, 9.817], [1.95, 6.944, 9.848], [-5.881, 6.926, 9.886], [-0.082, 4.153, 11.69], [-1.908, 8.342, 11.681], [-3.885, 4.181, 11.847], [-2.008, 2.716, 11.875], [-3.805, 9.81, 11.886], [1.726, 2.582, 12.025], [-7.146, 6.254, 13.401], [-1.882, 6.991, 13.66], [0.006, 5.538, 13.689], [-1.907, 1.419, 13.911], [-3.779, 5.313, 14.069], [-2.228, 9.718, 14.135], [-4.925, 8.87, 14.08], [0.209, 2.981, 14.128], [-5.691, 6.618, 15.386], [-0.286, 8.49, 15.398], [-1.768, 3.899, 15.403], [3.646, 5.598, 15.514], [-3.133, 7.546, 15.588], [1.167, 4.849, 15.55], [1.636, 7.139, 16.602], [-0.98, 6.181, 16.654], [-3.636, 5.24, 16.669], [-4.941, 8.914, 16.682], [0.268, 2.496, 16.69], [-2.268, 9.822, 16.736], [3.56, 5.703, 17.998], [-5.537, 6.64, 17.92], [-1.698, 3.88, 17.917], [0.958, 4.797, 18.009], [-2.944, 7.538, 18.054], [-0.301, 8.47, 17.945], [0.306, 2.472, 19.217], [-0.998, 6.18, 19.218], [-2.304, 9.848, 19.253], [1.625, 7.104, 19.229], [-3.624, 5.24, 19.264], [-4.924, 8.932, 19.253], [0.962, 4.796, 20.508], [3.558, 5.699, 20.54], [-0.35, 8.481, 20.513], [-1.627, 3.877, 20.455], [-5.598, 6.619, 20.465], [-2.998, 7.535, 20.588], [1.615, 7.111, 21.789], [-3.605, 5.222, 21.836], [-4.921, 8.958, 21.8], [-0.995, 6.184, 21.791], [-2.326, 9.87, 21.792], [0.313, 2.469, 21.759], [-1.671, 3.864, 22.958], [0.966, 4.786, 23.032], [-2.896, 7.541, 23.146], [-0.364, 8.499, 23.059], [3.585, 5.73, 23.11], [-5.502, 6.616, 22.951]]}}], "notes_on_the_results": {"notes": ["the search could add or remove atoms at the chemical potentials given, as if from a reservoir, and the interface energy includes what that gained; had the two crystals been their only source, with pure elements left over, the same cells would give 0.87 J/m², or less if those elements reacted in turn"]}, "run_times": ["structure search with the learned potential PET-MAD, 5 runs (94 to 212 atoms): 726 to 1,554 s each on 16 vCPUs (AMD EPYC).", "r²SCAN relaxation in our DFT code, 3 runs (94 to 188 atoms): 75 to 531 s each on 16 vCPUs (AMD EPYC).", "r²SCAN single point in our DFT code (188 atoms): 1,297 s on 16 vCPUs (AMD EPYC).", "r²SCAN relaxation in our DFT code (212 atoms): 190 s on 60 vCPUs (AMD EPYC).", "r²SCAN single point in our DFT code (212 atoms): 246 s on 60 vCPUs (AMD EPYC).", "r²SCAN single point in our DFT code, 2 runs (94 to 142 atoms): 213 to 417 s each on 16 vCPUs (AMD EPYC, Intel Xeon)."]}